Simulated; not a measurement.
{"formula": "CaTaO2N", "space_group": "Pmc2_1", "property": "an insulator's quasiparticle gap, as photoemission measures it", "method": {"name": "G₀W₀, starting from the crystal as relaxed in r²SCAN", "program": "dft", "settings": {"start": "HSE06"}, "as_run": ["G₀W₀ from HSE06, by the DFT code, on the structure that r²SCAN relaxed in the DFT code, with the screening's full dependence on frequency and without spin–orbit coupling or phonons."], "by_quantity": ["band gap, least direct gap: G₀W₀ from HSE06"], "in_general": "One step of many-body perturbation theory corrects a starting functional's band edges for screened exchange and correlation. Excitons, phonons and spin–orbit coupling, which usually lower absorption edges, are left out. Started from r²SCAN it averaged 0.1 eV above 24 simple solids' measured gaps, and started from HSE06 0.3, scattering by 0.2. From r²SCAN, shallow filled d levels left gaps too narrow, by 1.4 eV in CuCl and 0.5 in ZnO, probably partly because our basis is incomplete. The DFT code calculates the quasiparticle levels. Our own scripts extrapolate them in plane waves and k-points, interpolate the corrections onto the crystal's denser bands, and for heavy atoms may estimate spin–orbit coupling from its effect in r²SCAN.", "caveats": ["The real crystal has O and N mixed. This is an ordered model of it."]}, "notes": ["G₀W₀ from HSE06, by the DFT code, on the structure that r²SCAN relaxed in the DFT code, with the screening's full dependence on frequency and without spin–orbit coupling or phonons."], "structure": {"cell": {"a": 7.788, "b": 5.559, "c": 5.667}, "sites": [["Ca", "2a", 0, 0.2352, 0], ["Ca", "2b", 0.5, 0.2565, 0.0825], ["Ta", "4c", 0.2543, 0.2645, 0.5469], ["O", "2a", 0, 0.329, 0.5475], ["O", "2b", 0.5, 0.1531, 0.5026], ["O", "4c", 0.2034, 0.0378, 0.2348], ["N", "4c", 0.2953, 0.4643, 0.8154]], "relaxed_in": "r²SCAN", "starting_structure": "a calculated one from the Materials Project"}, "values": {"band_gap_by_G₀W₀_from_HSE06_in_eV": 3.16, "least_direct_gap_by_G₀W₀_from_HSE06_in_eV": 3.22, "excess_of_the_least_direct_gap_over_the_band_gap_by_G₀W₀_from_HSE06_in_eV": 0.06}, "notes_on_the_results": {"notes": ["Band gap by G₀W₀: 3.16 eV, indirect, from the zone-boundary point k = (0.5, 0, 0) to Γ. The least direct gap is 3.22 eV, at Γ. Here k is in the reciprocal axes of the conventional cell.", "In HSE06, G₀W₀'s two edge states lie 2.68 eV apart. With bare exact exchange in place of HSE06's exchange and correlation they would lie 9.6 eV apart, so screening takes back 6.5 eV. The quasiparticles' weights Z are 0.78 at the top and 0.82 at the bottom.", "Convergence: 32 k-points, with the screening and the empty bands cut off at 100 eV, give an unconverged 2.96 eV. Extrapolating the mesh, from 8 and 32 points, changes that by 0.00 eV. Extrapolating the basis, by runs with harder PAW files and cutoffs of up to 260 eV on a coarser mesh, from r²SCAN, and by a remainder that is fitted to higher cutoffs in small cells, changes it by +0.20 eV. The numerical error is about ±0.06 eV, mostly from the basis.", "Spin–orbit coupling narrows r²SCAN's gap by 0.05 eV."], "on_the_method": {"caveats": ["The numerical error is about ±0.06 eV, mostly from the basis."], "uncertainty_of_the_calculation": {"band gap": "0.06 eV"}}}, "run_times": {"this_calculation": ["G₀W₀@HSE06 quasiparticle energies with their ground state (20 atoms, 8 k-points, 637 bands, 100 eV screening cutoff): 79 s on 4 vCPUs (AMD EPYC).", "G₀W₀@HSE06 quasiparticle energies with their ground state (20 atoms, 32 k-points, 637 bands, 100 eV screening cutoff): 1.9 min on 16 vCPUs (AMD EPYC).", "G₀W₀@r²SCAN quasiparticle energies with their ground state, 3 runs (20 atoms, 2 k-points): from 12 s (637 bands, 100 eV screening cutoff) to 35 s (1,289 bands, 165 eV screening cutoff) on 4 vCPUs (AMD EPYC), summing to 68 s.", "G₀W₀@r²SCAN quasiparticle energies with their ground state (20 atoms, 2 k-points, 2,444 bands, 260 eV screening cutoff): 62 s on 16 vCPUs (Intel Xeon).", "r²SCAN single point with band energies, 2 runs (20 atoms, 36 k-points): 10 s (bands at 2 k-points) and 11 s (bands at 5 k-points) on 4 vCPUs (AMD EPYC).", "r²SCAN+SOC single point with band energies (20 atoms, 36 k-points, with a search for the band edges over many further k-points): 21 s on 16 vCPUs (AMD EPYC).", "Together these used 63 vCPU-minutes."]}}